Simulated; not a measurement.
{"formula": "C6H6Cl2HgN2O", "space_group": "P-1", "property": "Bader charges", "method": {"name": "r²SCAN+rVV10, with Bader's analysis of the density", "program": "our DFT code", "known_error": "In our tests on over 100 crystals, our DFT code's and VASP's mean charges of an element differed by 0.01 e in the median, and by about 0.3 e at most, in perchlorates, where our DFT code's match a calculation with all the electrons."}, "notes": ["Sites are numbered by element in the order of the structure's list, and are given only where an element's atoms differ by 0.05 e or more.", "A Bader charge is not an oxidation state: in a salt it's usually smaller, and in an alloy it also counts how the atoms share the space.", "Our own script averages the atoms' charges, and gives any maximum of the density on a bond between two like atoms of a non-metal or metalloid to those atoms.", "The values leave out spin–orbit coupling.", "The remaining notes are on the crystal's structure and ground state.", "In a crystal of molecules, the gap in r²SCAN+rVV10 was typically 35 to 45% narrower than by G₀W₀ in our tests."], "structure": {"cell": {"a": 3.782, "b": 8.684, "c": 13.838, "alpha": 107.13, "beta": 95.27, "gamma": 95.51}, "sites": [["Hg", "2i", 0.19, 0.4785, 0.253], ["C", "2i", 0.0567, 0.9072, 0.8717], ["C", "2i", 0.1533, 0.0924, 0.2219], ["C", "2i", 0.2116, 0.9454, 0.2376], ["C", "2i", 0.4114, 0.9473, 0.3274], ["C", "2i", 0.4742, 0.2376, 0.378], ["C", "2i", 0.4589, 0.9045, 0.6007], ["O", "2i", 0.3082, 0.7826, 0.9748], ["N", "2i", 0.1202, 0.7715, 0.8834], ["N", "2i", 0.2884, 0.236, 0.2911], ["H", "2i", 0.1026, 0.8321, 0.1799], ["H", "2i", 0.1591, 0.0227, 0.929], ["H", "2i", 0.2999, 0.8957, 0.5296], ["H", "2i", 0.3563, 0.6704, 0.9668], ["H", "2i", 0.4215, 0.6442, 0.5689], ["H", "2i", 0.468, 0.8347, 0.3406], ["Cl", "2i", 0.1233, 0.38, 0.6059], ["Cl", "2i", 0.5295, 0.5678, 0.1313]], "relaxed_in": "r²SCAN+rVV10", "starting_structure": "a measured one from the Crystallography Open Database"}, "values": {"mean_charges_e": {"Hg": 0.93, "C": 0.28, "O": -0.74, "N": -0.97, "H": 0.2, "Cl": -0.56}, "charges_of_unlike_sites_e": {"C1": 0.66, "C2": 0.53, "C3": -0.01, "C4": -0.02, "C5": 0.55, "C6": -0.02, "N1": -0.64, "N2": -1.31, "H1": 0.11, "H2": 0.13, "H3": 0.09, "H4": 0.62, "H5": 0.13, "H6": 0.11}, "mean_basin_volumes_Å3": {"Hg": 20.5, "C": 10.1, "O": 16.5, "N": 12.5, "H": 5.2, "Cl": 30.2}}, "ground_state": {"method": "r²SCAN+rVV10", "program": "our DFT code", "energy_above_hull_meV_per_atom": 329, "magnetic_order": "none"}, "run_times": {"this_property": ["Our DFT code, r²SCAN+rVV10 single point with Bader charges (36 atoms, 112 k-points): 27 s on 16 vCPUs (Intel Xeon)."]}}